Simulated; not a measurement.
{"formula": "Sr2SnGeSe5", "space_group": "Cmc2_1", "property": "band gap", "method": {"name": "HSE06, without phonons or spin–orbit coupling, but for the values that name the coupling", "program": "dft", "known_error": "In our tests HSE06 closed several narrow gaps, of up to 0.3 eV, and an optical one of 0.75 eV. A zero can also be false where the real crystal has a lower symmetry."}, "notes": ["The calculation keeps the crystal's symmetry, so it could miss a gap that needs orbitals or charges to order, or atoms to pair."], "values": {"band_gap_eV": 0.0, "band_gap_with_spin_orbit_eV": 0.0}, "structure": {"cell": {"a": 4.184, "b": 18.46, "c": 12.707}, "sites": [["Sr", "4a", 0, 0.1191, 0], ["Sr", "4a", 0, 0.124, 0.3503], ["Sn", "4a", 0, 0.2054, 0.6446], ["Ge", "4a", 0, 0.4442, 0.2617], ["Se", "4a", 0, 0.0248, 0.6672], ["Se", "4a", 0, 0.29, 0.9937], ["Se", "4a", 0, 0.3222, 0.3199], ["Se", "4a", 0, 0.3498, 0.6735], ["Se", "4a", 0, 0.4946, 0.9244]], "relaxed_in": "r²SCAN+rVV10", "starting_structure": "a calculated one from the Alexandria database"}, "ground_state": {"method": "r²SCAN+rVV10", "program": "dft", "energy_above_hull_meV_per_atom": 25, "band_gap_eV": 0.0, "band_gap_with_spin_orbit_eV": 0.0, "magnetic_order": "none"}, "notes_on_the_results": {"notes": ["When HSE06 is made self-consistent with spin–orbit coupling, there is still no gap."]}, "run_times": {"this_property": ["HSE06 single point with band energies (18 atoms, 60 k-points, bands at 1 k-point): 58 s on 32 vCPUs (AMD EPYC).", "r²SCAN+SOC single point with band energies (18 atoms, 81 k-points, with a search for the band edges over many further k-points): 59 s on 16 vCPUs (AMD EPYC).", "HSE06+SOC single point with band energies (18 atoms, 60 k-points, bands at 2 k-points): 27 min on 8 vCPUs (AMD EPYC).", "r²SCAN single point (18 atoms, 20 k-points): 20 s on 4 vCPUs (AMD EPYC).", "r²SCAN single point (18 atoms, 180 k-points): 23 s on 16 vCPUs (AMD EPYC).", "r²SCAN single point with band energies (18 atoms, 120 k-points, bands at 118 k-points): 47 s on 16 vCPUs (AMD EPYC).", "Together these used 4.7 vCPU-hours."]}}